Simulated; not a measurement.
{"formula": "Ba3Si2B6O16", "space_group": "P-1", "property": "point defect", "of": {"defect": "K on Ba's site", "site": ["Ba", "1a", 0, 0, 0]}, "method": {"name": "r²SCAN supercell at one k-point, searched from several starting structures in PBEsol, corrected for its size, and set against HSE06's band edges", "program": "VASP 6.6.1, with our DFT code for the band edges and the permittivity, and pydefect 0.10.1 for the correction", "known_error": "Twenty-four acceptors' levels were 0.26 eV from measured ones on average, and mostly too deep; formation energies were 0.5 eV off for Schottky and Frenkel pairs, nearly all in halides, and a like calculation of neutral oxygen vacancies was 0.8 eV off."}, "notes": ["Charges from +1 to −1 were calculated, in a supercell of 108 atoms whose images lie 10.6 Å apart. There, at one mean-value k-point, away from Γ, VASP relaxed nine defect structures with PBEsol, and then, with r²SCAN, the best at each charge that the defect held. A relaxation stops, often at its first step in the second functional, once it is predicted to gain under 4 meV more in the first or 8 meV in the second, and that gain is counted. One that runs out of steps may have up to 50 meV left. The size correction (after Kumagai and Oba) uses a static permittivity of 7.6 to 8.7 by axis. Of two sites it is on the one that is lowest at a charge of −1, by 0.26 eV in PBEsol. Its other charges were started only there, and on another site its levels may differ.", "Only the nearest neighbours are listed, so longer bonds may be left out.", "The remaining notes are on the crystal's structure and ground state.", "The gap in r²SCAN is typically 20 to 30% too narrow, by our tests."], "caution": "Some of these results are doubtful; see the notes after them.", "structure": {"cell": {"a": 5.032, "b": 7.572, "c": 8.547, "alpha": 77.17, "beta": 77.73, "gamma": 87.36}, "sites": [["Ba", "1a", 0, 0, 0], ["Ba", "2i", 0.1211, 0.5798, 0.7341], ["Si", "2i", 0.2589, 0.1738, 0.5595], ["B", "2i", 0.3167, 0.7597, 0.296], ["B", "2i", 0.469, 0.3047, 0.9755], ["B", "2i", 0.4787, 0.0916, 0.253], ["O", "2i", 0.0287, 0.7267, 0.3888], ["O", "2i", 0.2003, 0.3242, 0.9943], ["O", "2i", 0.2786, 0.972, 0.6724], ["O", "2i", 0.2847, 0.1783, 0.3665], ["O", "2i", 0.3551, 0.6391, 0.1784], ["O", "2i", 0.3655, 0.9451, 0.2048], ["O", "2i", 0.4041, 0.7715, 0.8954], ["O", "2i", 0.4987, 0.7057, 0.4147]], "relaxed_in": "r²SCAN", "starting_structure": "a measured one from the Crystallography Open Database"}, "values": {"stable_charges": null, "transition_levels": null, "formation_energy_with_fermi_level_at_valence_band_top_eV": null, "formation_energy_with_fermi_level_in_mid_gap_eV": null}, "ground_state": {"method": "r²SCAN", "program": "our DFT code", "energy_above_hull_meV_per_atom": 0, "magnetic_order": "none"}, "notes_on_the_results": {"notes": ["The band edges are HSE06's, by our DFT code, 7.4 eV apart. Aligned by the mean electrostatic potential, HSE06's valence-band top lies 0.88 eV below r²SCAN's, and its conduction-band bottom 0.29 eV above r²SCAN's, whose gap is 6.21 eV with the supercell's settings. Unless it is said below, a deep level stays put while those edges move, so its depth changes by that edge's shift.", "The defect's levels aren't settled, since at a charge of +1 and 0 a run didn't finish or didn't settle.", "The study goes on without counting those runs of the defect, so none of the numbers below is settled. As the Fermi level rises through the gap, the defect's charge goes from 0 to −1. (0/−1) lies 1.71 eV above the valence-band top and 5.66 eV below the conduction-band bottom: its hole traps itself on a single O (one with 1 B, 2 Ba and 1 K neighbours). That comes from the closed shell's own orbital, counted from the band edge, which avoids the self-interaction that spreads such a carrier. This level moves with that edge, so HSE06's shift is no part of its depth.", "At a charge of −1, it has 10 O at 2.73 to 3.33 Å and 4 B at 3.17 to 3.32 Å, where Ba had 10 O at 2.68 to 3.29 Å and 4 B at 3.18 to 3.32 Å. At a charge of 0 the defect has the trapped hole. 66% of its orbital is on one O, with 25% on another O nearby. The first O's bond to B, of 1.32 Å, lengthens by 0.03 Å, its 2 bonds to Ba, of 2.64 to 2.68 Å, lengthen by between 0.14 and 0.35 Å, and its bond to K, of 2.77 Å, hardly changes. The O moves 0.22 Å relative to those neighbours.", "Formation energy, not settled: −0.86 eV with the Fermi level in mid-gap (1.12 eV at the valence-band top and −4.55 eV at the conduction-band bottom), under the conditions of growth that favour the defect most, with chemical potentials, counted from the elements at 0 K, of −2.97 eV for K and −6.28 eV for Ba, in equilibrium with O₂ gas at 1000 K and 1 bar, solid BaSi₂B₂O₈ from the Materials Project and solid K₂B₄O₇ from the Materials Project. Where the energy is below zero, the defect would form until it had moved the Fermi level.", "At a charge of 0 the defect can capture an electron from the conduction-band bottom, which frees 5.66 eV. Its luminescence isn't settled, since its levels aren't, so these numbers are only for information. The atoms then move, by 3.4 amu^½ Å in mass-weighted distance, and give 1.39 eV to phonons, so the emission peaks at 4.27 eV. Of that relaxation, 0.39 eV is the correction for the cell's size, mostly for the ions' polarisation beyond it. The motion and its forces are only those within the cell. By the forces that set off that motion, the phonons' mean energy is 94 meV, and so the Huang–Rhys factor is 15. That makes the band 0.85 eV wide at half its height in the cold, and 0.87 eV at 300 K. The two states' parabolas cross 3.3 eV up, which is the classical barrier to capture without light. Any error in HSE06's gap passes into these energies.", "At a charge of +1 and 0 at least one starting structure didn't settle, or rearranged the whole cell, and is left out."]}, "run_times": {"this_property": ["Our DFT code, r²SCAN single point (27 atoms, 36 k-points): 5 s on 16 vCPUs (AMD EPYC).", "Our DFT code, HSE06 single point with band energies (27 atoms, 24 k-points, bands at 3 k-points): 3.8 min on 16 vCPUs (Intel Xeon).", "Our DFT code, r²SCAN single point with band energies (27 atoms, 72 k-points, bands at 4 k-points): 12 s on 16 vCPUs (Intel Xeon).", "Our DFT code, r²SCAN DFPT Γ-point phonons, permittivity and Born charges with their ground state (27 atoms, 36 k-points, further k-points of its own for the field's response): 5 s on one H100 GPU.", "pydefect, finite-size charge corrections, 19 runs: 2 to 6 s each on 4 vCPUs (AMD EPYC), summing to 58 s.", "Its runs, timed or not, include those on the perfect crystal, and any on an element, but not those behind its hull of competing phases."]}}